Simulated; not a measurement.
{"property": "capture of carriers at a defect's level", "host": "monoclinic HfO₂", "formula": "HfO2", "space_group": "P2_1/c", "defect": "F on a site of O next to La on a site of Hf", "symbol": "F_O–La_Hf", "level": "(-1/-2)", "lies_on": "site 2 of O's 2 kinds (3 Hf at a mean 2.08 Å in the crystal)", "method": "Every value is calculated by DFT, and not measured, in our plane-wave PAW DFT code. Each is under its method's name: the screened hybrid HSE06; DD-r²SCAN, which is r²SCAN with a share of 1/ε∞ = 0.22 of unscreened exact exchange; the middle-range hybrid HISS; or plain r²SCAN, whose gap is too narrow. The cell has 144 sites, on r²SCAN's lattice, with one mean-value k-point and smooth cutoffs centred on 510 eV (HSE06 and HISS) and 570 eV (DD-r²SCAN and r²SCAN). Each charge's start came from a search of many sites, shapes and spins in r²SCAN and HSE06, on an earlier build. HSE06 relaxed those starts. To find two states that a downhill path joins, one charge's structure is then given the other charge and relaxed. Each method relaxed both states at those spins, and followed each along the line through the minima, with closed shells kept unpolarised. Lower electronic states were searched for at both minima's structures, and not at the other points. The points take a looser SCF tolerance than the default, which moved a test's energy by under 0.2 meV. Where the carrier leaves its orbital on the defect, the difference of the two curves is extended as a straight line. Levels have Kumagai and Oba's correction (Phys. Rev. B 89, 195205), and count from that method's own band edges. The ions beyond the cell are added, as a second vibration that a point charge displaces, to the relaxation energies, Huang–Rhys factors, light, barriers and cross-sections. Cross-sections follow Alkauskas, Yan and Van de Walle (Phys. Rev. B 90, 075202), on each method's anharmonic curves. All take HSE06's electron–phonon coupling with the bands within 26 meV of the edge, uncorrected for the cell's charge, and a point charge's Sommerfeld factor at HSE06's harmonic mean mass. That analysis is by our own code. There is no spin–orbit coupling, dispersion term, vibrational entropy or narrowing of the gap by vibrations.", "lab_check": {"result": "This kind missed most of the marks that were set before it was compared with measurements. Only its levels passed. The figures are HSE06's, mostly for Si, Ge and GaN, and no gate oxide or silicon nitride was checked.", "levels": "Passed in HSE06 and DD-r²SCAN, and missed in the other two. 55 of 57 were found, and missed by 0.13 eV on average (10% of the gap), and by up to 0.67. DD-r²SCAN's missed by 0.13, HISS's by 0.18 and r²SCAN's by 0.28. Differences within a host missed by 0.14 eV, which is 90% of their mean size, though those over 0.2 eV had the right sign in 93% of pairs. The only three in oxides (Ga₂O₃ and ZnO) were all about 0.4 eV too shallow (34 to 71% of their depth). HSE06's gaps of GaN and AlN are 8% too narrow, and the other hybrids' 5 to 16% too wide. Oxides' gaps may be further off.", "relaxation_energies": "Missed. 20 were too large by 0.17 eV on average (53% of the measured mean), as an offset and not a factor, and the other hybrids' were larger still. In GaN about 0.07 eV of that comes from how the measured ones are defined. Changes within a host were good to 28%, and those over 0.1 eV had the right sign in 96% of pairs. Ten phonon energies were 37% too low, largely as they leave out the ions beyond the cell.", "light": "Missed. All 16 energies were too low, by 0.45 eV on average (17%; DD-r²SCAN's missed by 12% and HISS's by 11%) and by up to 1.3 in ZnO, though changes over 0.2 eV within a host all had the right sign. Ten widths in GaN were within 11% on average, but their order was unreliable.", "cross_sections": "Missed badly. 30 of 44 got a value. The 16 that release under three times their relaxation energy were off by a median factor of 10, and by up to 10⁵. The other 14 were off by a median factor of about 6,000, and by up to 10¹⁰ or more, nearly all too low, as were all 7 at attractive centres.", "barriers": "Missed. The cross-sections' own had a value for only 11, which missed by 0.02 eV on average, or as much as their size. Of the 16 classical barriers on the curves, 8 were under 0.1 eV, and the rest were 0.12 to 2.3 eV. So a high barrier or a small cross-section here doesn't show that the real capture is slow."}, "known_error": "A random sample, of 69 levels of 25 defects, was repeated in HSE06 in a cell about twice as large, at one k-point. In gaps over 2 eV the levels moved by 0.3% of the gap on average, the relaxation energies by 1.5% of their mean and the barriers by 5% of theirs. In narrower gaps those were 1.3%, 7% and 27%, the last mostly in a few cases. Cross-sections typically moved under twofold, but at worst by over 10⁵ (in Ge). By the later, fuller set of those repeats, about one in nine distances between the minima, and one in seven Huang–Rhys factors, moved by 10% or more. Searching 26 crossings in all coordinates changed their barriers by about 20% of their mean, and lowered 5 by over 0.1 eV. In a small cell, VASP's HSE06 repeated 172 sums of the two relaxation energies to 0.3% of their mean in the wider gaps, and to 0.5% in the narrower. In one more it ended in another electronic state, and was 55% higher. A barrier that rests on an extended curve is rough. Searching 61 defects again, with three times the random moves, found a lower state at 7 of their 183 stable charges (4%).", "definitions": "Q is the mass-weighted distance along the straight line from the higher charge's minimum (x = 0) to the lower's (x = 1). A charge's relaxation energy is its energy at the other's structure above its own minimum. Its phonon energy is from the cell's curvature along Q about that minimum, and its Huang–Rhys factor counts the phonons in its relaxation. A barrier on the curves is the least classical energy at which the two states meet, with the carrier at its band's edge. Tunnelling or a crossing off the line can make a real activation energy far lower, and a repulsive centre's field adds to it. Marcus's is (released − λ)²/4λ, for the mean relaxation energy λ, where the two are within twofold. A capture is inverted if it releases more than the final charge's relaxation energy. Light's energies are vertical ones, between the level and that band's edge. They're given where they lie in the gap and both charges keep the carrier on the defect, and don't show that it glows. A width is at half height, for a Gaussian. It takes one vibration along the line for all those in the cell, and so is narrower than they would give wherever soft and stiff ones both take part. A cross-section is for direct capture by many phonons alone, into one final structure, and is the coefficient over √(3kT/m), with the density-of-states mass. It leaves out capture through excited or hydrogen-like states, other vibrations, Auger capture and light, so a real one can be far larger. The carrier is taken to be in its band, though many oxides trap holes by themselves. A host's atom between the sites, with an empty site beside it, has sometimes just swung aside by about 1 Å, with its bonds whole. A small v is a vacancy.", "notes_with_values_in_HSE06_unless_they_name_another_method": ["In this host HSE06 traps a hole with no defect, about 0.11 eV from its band's edge. So a defect binds one only by as much as its level is deeper than that.", "Some of these results are doubtful; see the notes after them."], "band_gap_eV": {"HSE06": 5.72, "DD-r²SCAN": 6.58, "HISS": 6.58, "r²SCAN": 4.59}, "level_above_valence_band_eV": {"HSE06": 5.78, "DD-r²SCAN": 6.33, "HISS": 6.56, "r²SCAN": 4.91}, "distance_between_the_minima_u½Å": {"HSE06": 2.28, "DD-r²SCAN": 2.42, "HISS": 2.52, "r²SCAN": 1.88}, "longest_move_of_an_atom_Å": {"HSE06": 0.13, "DD-r²SCAN": 0.13, "HISS": 0.13, "r²SCAN": 0.12}, "part_of_each_relaxation_energy_from_ions_beyond_the_cell_eV": 0.28, "states": [{"charge": -1, "net_spin_μB": 1, "structure_in_HSE06": "One La lies on a 7-fold site of Hf, with 6 O at 2.22 to 2.42 Å and 1 F at 2.33 Å. One F lies on a 3-fold site of O, with 2 Hf at 2.12 to 2.20 Å, 1 La at 2.33 Å and 3 O at 2.42 to 2.65 Å. Those two atoms are 2.33 Å apart.", "relaxation_energy_eV": {"HSE06": 0.81, "DD-r²SCAN": 0.87, "HISS": 0.93, "r²SCAN": 0.59}, "phonon_energy_meV": {"HSE06": 28, "DD-r²SCAN": 28, "HISS": 28, "r²SCAN": 25}, "Huang_Rhys_factor": {"HSE06": 23.0, "DD-r²SCAN": 25.0, "HISS": 26.0, "r²SCAN": 16.0}}, {"charge": -2, "net_spin_μB": 0, "structure_in_HSE06": "One La lies on a 7-fold site of Hf, with 6 O at 2.22 to 2.42 Å and 1 F at 2.32 Å. One F lies on a 3-fold site of O, with 2 Hf at 2.15 to 2.19 Å, 1 La at 2.32 Å and 4 O at 2.41 to 2.78 Å. Those two atoms are 2.32 Å apart.", "relaxation_is_a_rough_one_from_an_extended_curve_in": "r²SCAN", "relaxation_energy_eV": {"HSE06": 0.58, "DD-r²SCAN": 0.66, "HISS": 0.7, "r²SCAN": 0.37}, "phonon_energy_meV": {"HSE06": 26, "DD-r²SCAN": 27, "HISS": 27, "r²SCAN": 21}, "Huang_Rhys_factor": {"HSE06": 15.0, "DD-r²SCAN": 17.0, "HISS": 19.0, "r²SCAN": 7.8}}], "electron_capture": {"reaction": "F_O–La_Hf(-1) + e⁻ → F_O–La_Hf(-2)", "centre": "repulsive", "energy_released_eV": {"HSE06": -0.06, "DD-r²SCAN": 0.25, "HISS": 0.02, "r²SCAN": -0.32}, "barrier_on_the_curves_eV": {"DD-r²SCAN": 0.08}, "Marcus's_barrier_eV": {"HSE06": 0.2, "DD-r²SCAN": 0.09, "HISS": 0.19, "r²SCAN": 0.34}, "absorbed_light_that_frees_the_carrier_eV": {"HSE06": 0.75, "DD-r²SCAN": 1.13, "HISS": 0.95, "r²SCAN": 0.27}, "direct_multiphonon_cross_section_at_300_K_cm²": {"HSE06": 1.2e-19, "DD-r²SCAN": 4.1e-17, "HISS": 2.5e-19, "r²SCAN": 2e-22}, "its_range_among_the_hybrids_in_decades": 2.5, "in_HSE06": {"coupling_eV_per_u½Å": 0.065, "coupling_taken_at": "F_O–La_Hf(-2)", "Sommerfeld_factor_at_300_K": 0.009, "coefficient_at_300_K_cm³_per_s": 1.1e-12, "cross_section_cm²": {"150 K": 1.4e-22, "450 K": 1.9e-18}, "its_activation_energy_near_300_K_eV": 0.2}}, "hole_capture": {"reaction": "F_O–La_Hf(-2) + h⁺ → F_O–La_Hf(-1)", "centre": "attractive", "energy_released_eV": {"HSE06": 5.78, "DD-r²SCAN": 6.33, "HISS": 6.56, "r²SCAN": 4.91}, "barrier_on_the_curves_eV": {"HSE06": "over 2.5", "DD-r²SCAN": "over 2.5", "HISS": "over 2.5", "r²SCAN": "over 2.5"}, "Marcus's_barrier_eV": {"HSE06": "over 2.5", "DD-r²SCAN": "over 2.5", "HISS": "over 2.5", "r²SCAN": "over 2.5"}, "emitted_light_eV": {"HSE06": 4.97, "DD-r²SCAN": 5.45, "HISS": 5.63, "r²SCAN": 4.31}, "its_width_at_0_K_eV": {"HSE06": 0.48, "DD-r²SCAN": 0.49, "HISS": 0.5, "r²SCAN": 0.45}, "doubts_on_the_cross_section": "In HSE06 the capture releases over three times its relaxation energy, where one vibration gives far too little, and other routes usually take over. An attractive centre often captures much faster through its hydrogen-like states.", "direct_multiphonon_cross_section_at_300_K_cm²": {"HSE06": "under 1e-24", "DD-r²SCAN": "under 1e-24", "HISS": "under 1e-24", "r²SCAN": "under 1e-24"}, "in_HSE06": {"coupling_eV_per_u½Å": 0.0074, "coupling_taken_at": "F_O–La_Hf(-2)", "Sommerfeld_factor_at_300_K": 30.0}}, "agreement_between_methods": {"the_level_lies": {"outside the gap": "HSE06 and r²SCAN", "in the gap's upper half": "DD-r²SCAN and HISS"}, "the_lower_barrier_on_the_curves_is": {"the electron's": "HSE06, DD-r²SCAN, HISS and r²SCAN"}, "the_electron's_capture_is": {"not inverted": "HSE06, DD-r²SCAN, HISS and r²SCAN"}, "the_hole's_capture_is": {"inverted": "HSE06, DD-r²SCAN, HISS and r²SCAN"}, "range_of_λ_among_the_hybrids_as_percent_of_its_mean": 16}, "atoms_in_HSE06": {"orbital_that_takes_the_carrier": "By Löwdin's projections at x = 0.5 and one k-point, which can make like atoms differ, it has 30% on Hf1 (mostly d), 20% on Hf5 (mostly d) and 15% on Hf3 (mostly d), and 12% on the half of the atoms that is furthest from the defect.", "bonds_and_near_distances_that_change_most_Å_from_-1_to_-2": ["Hf1–O10 2.227 → 2.334", "Hf3–O12 2.159 → 2.235", "Hf4–O11 2.119 → 2.048", "Hf3–O14 2.223 → 2.271", "Hf1–O11 2.122 → 2.169", "O13–Hf5 2.161 → 2.205"], "columns": "atom | place at x = 0, in Å from the defect's middle | move to x = 1, in Å | moments at x = 0 and 1, in μB | Bader charges likewise", "nearest_atoms": ["La1 | -0.61 -0.93 0.35 | 0.01 0.01 -0.01 | 0.00 0.00 | 2.19 2.19", "F1 | 0.61 0.93 -0.35 | -0.01 0.01 -0.01 | 0.01 0.00 | -0.81 -0.81", "Hf1 | 2.44 1.97 -0.09 | -0.01 0.07 -0.06 | 0.33 0.00 | 2.52 2.25", "Hf2 | -0.22 1.43 -2.33 | 0.00 -0.01 0.00 | 0.01 0.00 | 2.77 2.76", "O1 | 1.39 -1.85 0.69 | 0.00 -0.01 0.00 | 0.00 0.00 | -1.36 -1.36", "O2 | -1.43 -2.42 -1.19 | 0.00 0.00 0.00 | 0.00 0.00 | -1.40 -1.40", "O3 | -1.85 -2.48 1.63 | 0.01 0.00 0.00 | 0.00 0.00 | -1.40 -1.40", "O4 | 0.20 -0.10 2.42 | 0.00 0.00 0.00 | 0.00 0.00 | -1.35 -1.36", "O5 | -2.29 0.39 1.45 | 0.00 0.00 0.00 | 0.00 0.00 | -1.40 -1.41", "O6 | 1.56 2.46 -1.97 | 0.01 -0.06 -0.05 | 0.01 0.00 | -1.38 -1.38", "O7 | -1.76 0.33 -1.37 | -0.01 -0.01 0.00 | 0.00 0.00 | -1.40 -1.41", "O8 | 1.04 3.26 0.72 | -0.06 -0.04 0.04 | 0.03 0.00 | -1.36 -1.36", "O9 | 0.95 -0.14 -2.89 | -0.01 -0.03 0.01 | 0.00 0.00 | -1.37 -1.37", "O10 | 2.96 0.37 1.37 | 0.01 -0.01 0.01 | 0.01 0.00 | -1.41 -1.41", "O11 | 4.05 2.89 -1.13 | 0.12 -0.03 -0.03 | 0.06 0.00 | -1.45 -1.43", "Hf3 | 2.73 3.96 -2.66 | 0.01 0.00 0.09 | 0.09 0.00 | 2.72 2.55", "Hf4 | 4.93 1.33 -2.26 | 0.00 -0.01 -0.01 | 0.04 0.00 | 2.75 2.72", "O12 | 1.96 3.30 -4.56 | -0.01 -0.01 0.01 | 0.00 0.00 | -1.36 -1.36", "Hf5 | 4.45 4.38 0.36 | -0.06 -0.02 -0.04 | 0.20 0.00 | 2.63 2.51", "O13 | 5.24 5.03 2.26 | -0.02 0.00 -0.01 | 0.00 0.00 | -1.37 -1.37", "O14 | 3.79 5.50 -3.87 | 0.01 0.01 0.01 | 0.00 0.00 | -1.41 -1.41"]}, "curves_in_HSE06": {"columns": "x | Q in u½Å | the cell's energy in eV above its own minimum, of F_O–La_Hf(-1) | of F_O–La_Hf(-2). Brackets mark a point that the curve leaves out, as one charge's electrons are changing their state there or before it, and a dash one that wasn't obtained.", "points": ["-3.26 | -7.44 | 4.057 | –", "-1.25 | -2.84 | 0.393 | (0.637)", "-0.53 | -1.22 | 0.118 | (0.460)", "0.00 | 0.00 | 0.000 | 0.294", "0.25 | 0.57 | 0.031 | 0.190", "0.50 | 1.14 | 0.126 | 0.094", "0.75 | 1.71 | 0.290 | 0.025", "1.00 | 2.28 | 0.526 | 0.000", "1.60 | 3.65 | 1.402 | 0.172", "2.10 | 4.79 | 2.492 | 0.622", "2.61 | 5.97 | 3.961 | 1.414", "3.14 | 7.17 | 5.850 | 2.612"]}, "host_crystal": {"primitive_cell_Å": ["5.1136 0.0000 -0.0068", "0.0000 5.1816 0.0000", "-0.8647 0.0000 5.2237"], "supercell_matrix": [[-1, 2, -1], [1, 2, 1], [2, -1, -1]], "nearest_image_Å": 12.4, "means_over_directions_in_r²SCAN": {"optical_permittivity": 4.55, "static_permittivity": 17.6, "mean_longitudinal_optical_phonon_meV": 83}, "masses_of_one_band_and_valley_in_HSE06": {"electron": {"density_of_states": 1.6, "harmonic_mean": 1.3}, "hole": {"density_of_states": 3.1, "harmonic_mean": 2.7}}}, "notes_on_the_results": {"notes_with_values_in_HSE06_unless_they_name_another_method": ["F_O–La_Hf(-1) is never the lowest charge (a negative U), by at least 0.06 eV: 0 and -2 are equal at 5.59 eV from the valence band's edge.", "This F_O–La_Hf(-2) lies 0.25 eV above the lowest that was found at that charge, and so is metastable. The level between the two charges' lowest states is at 5.53 eV from the valence band's edge.", "At the other charge's structure F_O–La_Hf(-2) has a lower electronic state than the one whose values are given: by 0.06 eV in HSE06 (net spin 0 μB), 0.09 eV in DD-r²SCAN (net spin 0 μB) and 0.08 eV in HISS (net spin 0 μB).", "In HSE06 and r²SCAN the level lies outside the gap, so one of the two charges would give up its carrier to a band."]}, "run_times": ["HSE06 relaxation and search for lower electronic states in our DFT code, 4 runs (144 atoms): 35 to 51 s each on one H100.", "HSE06 in our DFT code: both charges' relaxations, the points of both curves, and the searches for lower electronic states (144 atoms): 292 s on one H100.", "HSE06 relaxation of the perfect supercell, and band edges in the primitive cell, in our DFT code (144 atoms): 19 s on one H200.", "HSE06 electron–phonon couplings with the band edges in our DFT code (144 atoms): 84 s on one H100.", "DD-r²SCAN in our DFT code: both charges' relaxations, the points of both curves, and the searches for lower electronic states (144 atoms): 384 s on one H100.", "DD-r²SCAN relaxation of the perfect supercell, and band edges in the primitive cell, in our DFT code (144 atoms): 26 s on one H200.", "HISS in our DFT code: both charges' relaxations, the points of both curves, and the searches for lower electronic states (144 atoms): 352 s on one H100.", "HISS relaxation of the perfect supercell, and band edges in the primitive cell, in our DFT code (144 atoms): 49 s on one H200.", "r²SCAN in our DFT code: both charges' relaxations, the points of both curves, and the searches for lower electronic states (144 atoms): 1,522 s on 32 vCPUs (Intel Xeon 6975P-C).", "r²SCAN relaxation of the perfect supercell, and band edges in the primitive cell, in our DFT code (144 atoms): 21 s on 32 vCPUs (AMD EPYC)."]}